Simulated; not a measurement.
{"material": "amorphous SiO₂/largely crystalline HfO₂ with an oxide layer of 50% Nd and 50% Sc", "family": "dipole layers between amorphous silica and largely crystalline hafnia", "design": {"dopant": "Sc", "codopant": "Nd", "share": 50}, "added_cations_1e14_per_cm2": {"Nd": 3.63, "Sc": 3.63}, "method": "Learned potentials made this structure. NEP89 quenched the two films, and PET-MAD relaxed them, and then, with every mass set to 25 u, melted the middle of the stack at 5000 K, held it at 3200 K for 4.5 ps, cooled it to 1400 K in 9 ps and then to 100 K, and relaxed it. r²SCAN in our DFT code at 500 eV (PAW, Γ point, dipole correction) then relaxed it for up to 12 steps, towards 0.12 eV/Å. Atoms tagged 0 stayed where the potentials put them, and those tagged 2 moved as one body. The undoped stacks' and crystalline oxides' values were calculated beforehand in our DFT code, with the same PAW files. A threshold shift is the vacuum step of a blank, which is the same stack with a layer of HfO₂, less this stack's. The learned potential is poor for open 4f shells, so it melted La in place of Nd, and only the DFT relaxation tells the two apart. There Nd is trivalent, with its 4f electrons held in the core, so their levels are left out of the gap.", "check_against_measurements": "This method missed its check: for six elements, differences between mean shifts were 0.32 V off, where 0.25 was allowed and predicting no change gives 0.44. That supports a large change's direction, and not its size. The other quantities are unchecked. No measured shift was compared for Nd. Measured with Sc alone, in other stacks: −0.05 V for a whole film of its oxide, with fixed charge taken out (Adachi et al., ECS Transactions 11(4), 157, 2007).", "limits": "There is no silicon channel, gate metal or fixed charge, and the layer was put at the interface by hand. The potentials have no explicit long-range electrostatics. PET-MAD's energies favour large dipoles more than r²SCAN's do, so it probably exaggerates differences between layers. The slab's free faces can set its gap. The melt's height is fixed by an assumed volume for each oxide, which the added thickness mostly repeats.", "note": "This is one small glass. Its step scatters from glass to glass by 0.6 to 1.2 V, depending on the layer, so only the mean of many is a prediction. A state's shares are as our DFT code divides it among the atoms, and another division would give other shares.", "caution": "Some of these results are doubtful; see the notes after them.", "zero_of_the_shifts": "The blank only adds HfO₂ to HfO₂, which should shift nothing, yet its vacuum step lies 0.26 ± 0.05 V from that of the stack with no layer, for an unknown cause. So the zero of these shifts is unsure by about that much, and those from the blank were mostly more negative than the measured ones.", "threshold_shift_of_all_cells_V": {"mean": -0.433, "standard_error": 0.063, "cells": 128, "mean_from_the_stack_with_no_layer": -0.168}, "r2SCAN": {"vacuum_step_hafnia_less_silica_eV": -1.637, "slab_gap_eV": 4.217, "highest_filled_state_shares": {"O": 0.94, "Si": 0.0, "Hf": 0.03, "Sc": 0.01, "Nd": 0.01}, "lowest_empty_state_shares": {"O": 0.4, "Si": 0.0, "Hf": 0.59, "Sc": 0.0, "Nd": 0.0}, "threshold_shift_V": 0.407, "largest_force_left_eV_per_angstrom": 0.158, "dopants": {"Nd": {"effective_coordination_number": 5.18, "oxygen_bond_angstrom": 2.392, "share_of_its_oxygens_on_Si": 0.5, "share_of_its_oxygens_on_Hf": 0.5}, "Sc": {"effective_coordination_number": 5.13, "oxygen_bond_angstrom": 2.096, "share_of_its_oxygens_on_Si": 0.52, "share_of_its_oxygens_on_Hf": 0.43}}, "Si_O_Si_bridges": 41, "oxygens_on_one_Si": 14, "O_O_bonds": 0}, "structure_from_the_learned_potentials": {"cell_angstrom": [10.5, 10.5, 29.0], "elements": "O Si O O Si Si O O O O O Si O Si O Si O O Si O O O O Si Si O Si O Si O Si O O O Si Si O O Si O O O Si O Si O Si Si Si O O O Si Si O O O Si O O O O O O O Si O O O O O O O O O Hf Hf O O O O O O O O Hf O O O O O O O Hf O O O O O O Hf Hf O O O O Hf O Hf Hf O O O Hf Hf O O O O Hf O O O Hf O Hf O O O Hf Hf Hf O Hf O Hf O Hf Hf Hf Hf O O Hf O O O O Sc Sc Nd O O O Nd Sc Sc O O O Nd O Nd O", "tags": "10000011001001100010110110111100101010111001000100110000111000100000101021221112222212211222121221111221111112211112122111212222222222111122111111111111111111111111", "positions_angstrom": [[8.437, 9.426, 9.619], [5.124, 1.172, 6.22], [5.323, 3.706, 8.558], [8.865, 1.651, 5.923], [7.66, 2.62, 6.442], [10.136, 1.412, 6.893], [6.829, 3.917, 12.482], [3.556, 0.44, 10.5], [8.237, 4.099, 6.189], [4.528, 6.225, 8.564], [0.198, 7.968, 12.583], [8.641, 9.618, 8.05], [7.549, 8.554, 5.198], [6.519, 0.878, 11.547], [5.161, 0.998, 12.443], [0.167, 6.698, 8.584], [8.772, 8.165, 7.348], [3.753, 8.69, 9.025], [2.777, 9.945, 9.436], [9.89, 0.076, 7.771], [0.156, 1.535, 10.523], [4.324, 3.876, 13.603], [0.75, 8.021, 7.788], [9.672, 7.152, 11.609], [3.785, 0.079, 12.08], [2.434, 0.303, 8.084], [7.35, 8.667, 10.525], [8.142, 7.746, 11.57], [1.954, 4.47, 10.849], [3.258, 4.233, 9.893], [5.025, 7.752, 8.608], [9.002, 6.321, 5.38], [6.251, 1.718, 10.224], [10.246, 2.674, 7.922], [9.522, 5.121, 13.755], [6.013, 2.256, 8.755], [0.346, 10.268, 14.748], [3.163, 4.462, 7.161], [10.175, 2.804, 9.674], [1.892, 3.539, 12.197], [2.696, 4.979, 16.174], [3.552, 1.296, 5.84], [1.809, 5.321, 6.858], [6.636, 9.803, 11.394], [9.44, 5.14, 6.408], [1.423, 5.681, 8.411], [2.34, 0.419, 6.474], [8.196, 3.188, 12.027], [8.935, 7.883, 5.739], [7.305, 10.165, 7.325], [1.667, 9.222, 10.351], [7.75, 1.584, 12.351], [4.047, 4.688, 8.553], [1.264, 8.144, 6.239], [5.156, 1.198, 7.858], [0.493, 4.634, 6.138], [6.228, 7.847, 9.711], [5.499, 3.039, 16.735], [0.604, 4.08, 10.038], [9.471, 5.82, 7.885], [0.996, 1.225, 6.068], [10.416, 8.448, 5.335], [9.363, 5.703, 12.231], [2.024, 6.709, 5.992], [6.22, 2.295, 5.73], [6.49, 9.203, 6.277], [7.465, 2.416, 8.046], [5.609, 8.139, 7.133], [10.235, 7.07, 10.087], [2.268, 9.375, 5.951], [2.104, 5.989, 11.405], [5.518, 10.246, 5.542], [4.427, 5.028, 23.752], [9.302, 3.498, 13.259], [6.911, 10.277, 21.984], [8.386, 3.278, 23.371], [9.169, 6.51, 19.25], [5.609, 8.492, 20.156], [7.379, 10.168, 18.655], [1.661, 3.274, 21.985], [4.429, 8.526, 23.748], [6.908, 3.279, 21.988], [9.633, 3.286, 21.784], [4.429, 1.527, 23.749], [6.24, 3.753, 15.505], [5.796, 5.028, 22.279], [4.386, 10.28, 21.792], [2.034, 0.938, 16.831], [8.467, 1.899, 19.702], [1.661, 6.774, 21.988], [1.987, 1.522, 23.799], [9.681, 1.53, 23.737], [7.838, 8.709, 16.018], [0.548, 5.025, 22.27], [0.45, 1.467, 20.189], [7.241, 8.529, 23.8], [1.986, 5.022, 23.8], [10.428, 10.471, 18.062], [5.696, 6.68, 15.526], [5.543, 1.699, 20.087], [7.071, 0.093, 16.524], [0.551, 8.524, 22.268], [4.382, 6.78, 21.793], [5.87, 4.766, 20.214], [6.57, 2.06, 17.523], [8.59, 1.149, 15.963], [3.666, 6.731, 16.031], [0.164, 5.136, 20.022], [7.569, 6.85, 16.456], [0.551, 1.524, 22.267], [7.242, 1.527, 23.798], [5.181, 3.954, 18.069], [4.339, 7.237, 17.823], [9.12, 10.331, 19.576], [3.965, 3.74, 19.795], [1.987, 8.526, 23.799], [2.436, 8.272, 15.771], [6.91, 6.777, 21.989], [1.664, 10.275, 21.982], [2.168, 3.129, 16.716], [5.12, 10.116, 17.32], [3.398, 5.504, 19.668], [9.68, 5.03, 23.744], [10.048, 3.292, 19.502], [9.681, 8.526, 23.74], [8.387, 6.776, 23.372], [4.381, 3.283, 21.794], [9.634, 6.779, 21.783], [7.239, 5.027, 23.802], [3.132, 3.274, 23.378], [8.387, 10.276, 23.369], [5.798, 1.527, 22.277], [9.637, 10.278, 21.783], [3.133, 10.274, 23.375], [9.606, 8.393, 19.784], [6.928, 3.084, 19.282], [3.208, 10.125, 19.286], [5.147, 6.656, 19.448], [3.133, 6.774, 23.378], [5.799, 8.528, 22.277], [5.199, 10.25, 19.291], [8.415, 4.41, 18.997], [2.681, 2.603, 18.811], [1.754, 0.751, 18.79], [2.777, 0.681, 13.186], [4.082, 2.405, 16.252], [8.381, 5.852, 14.708], [0.475, 5.496, 14.322], [2.383, 4.602, 13.9], [2.129, 7.924, 11.754], [0.185, 8.088, 15.182], [8.736, 3.263, 10.495], [3.806, 8.978, 12.334], [1.327, 2.734, 14.974], [5.612, 5.767, 13.395], [10.458, 1.096, 16.198], [5.758, 2.572, 13.924], [5.873, 0.792, 15.033], [0.329, 2.859, 17.689], [3.455, 6.363, 13.958], [3.632, 10.462, 15.499], [9.498, 6.739, 17.318], [0.681, 1.524, 12.792], [7.125, 6.698, 18.488]]}, "structure_after_r2SCAN": {"cell_angstrom": [10.5, 10.5, 29.0], "elements": "O Si O O Si Si O O O O O Si O Si O Si O O Si O O O O Si Si O Si O Si O Si O O O Si Si O O Si O O O Si O Si O Si Si Si O O O Si Si O O O Si O O O O O O O Si O O O O O O O O O Hf Hf O O O O O O O O Hf O O O O O O O Hf O O O O O O Hf Hf O O O O Hf O Hf Hf O O O Hf Hf O O O O Hf O O O Hf O Hf O O O Hf Hf Hf O Hf O Hf O Hf Hf Hf Hf O O Hf O O O O Sc Sc Nd O O O Nd Sc Sc O O O Nd O Nd O", "tags": "10000011001001100010110110111100101010111001000100110000111000100000101021221112222212211222121221111221111112211112122111212222222222111122111111111111111111111111", "positions_angstrom": [[8.408, 9.438, 9.621], [5.124, 1.172, 6.22], [5.323, 3.706, 8.558], [8.865, 1.651, 5.923], [7.66, 2.62, 6.442], [10.136, 1.412, 6.893], [6.669, 3.692, 12.295], [3.48, 0.501, 10.449], [8.237, 4.099, 6.189], [4.528, 6.225, 8.564], [0.19, 7.93, 12.572], [8.641, 9.618, 8.05], [7.549, 8.554, 5.198], [6.629, 0.81, 11.482], [5.215, 1.087, 12.21], [0.167, 6.698, 8.584], [8.772, 8.165, 7.348], [3.753, 8.69, 9.025], [2.744, 9.919, 9.439], [9.89, 0.076, 7.771], [0.15, 1.551, 10.439], [4.062, 4.133, 13.232], [0.75, 8.021, 7.788], [9.679, 7.143, 11.562], [3.762, 0.321, 12.03], [2.434, 0.303, 8.084], [7.345, 8.642, 10.522], [8.155, 7.746, 11.573], [1.841, 4.483, 10.722], [3.205, 4.248, 9.862], [5.025, 7.752, 8.608], [9.002, 6.321, 5.38], [6.364, 1.582, 10.125], [10.246, 2.674, 7.922], [9.409, 5.102, 13.614], [6.013, 2.256, 8.755], [0.316, 10.377, 14.393], [3.163, 4.462, 7.161], [10.109, 2.812, 9.628], [1.725, 3.566, 12.058], [2.624, 5.047, 15.715], [3.552, 1.296, 5.84], [1.809, 5.321, 6.858], [6.584, 9.722, 11.421], [9.44, 5.14, 6.408], [1.423, 5.681, 8.411], [2.34, 0.419, 6.474], [8.117, 3.082, 11.95], [8.935, 7.883, 5.739], [7.305, 10.165, 7.325], [1.74, 9.148, 10.443], [7.933, 1.434, 12.193], [4.047, 4.688, 8.553], [1.264, 8.144, 6.239], [5.156, 1.198, 7.858], [0.493, 4.634, 6.138], [6.229, 7.813, 9.709], [5.35, 3.132, 16.307], [0.49, 4.135, 9.927], [9.471, 5.82, 7.885], [0.996, 1.225, 6.068], [10.416, 8.448, 5.335], [9.36, 5.661, 12.079], [2.024, 6.709, 5.992], [6.22, 2.295, 5.73], [6.49, 9.203, 6.277], [7.465, 2.416, 8.046], [5.609, 8.139, 7.133], [10.213, 7.126, 10.047], [2.268, 9.375, 5.951], [1.965, 5.967, 11.406], [5.518, 10.246, 5.542], [4.28, 5.088, 23.313], [9.195, 3.489, 13.166], [6.765, 10.337, 21.546], [8.24, 3.338, 22.932], [9.056, 6.588, 18.898], [5.463, 8.55, 19.744], [7.25, 10.22, 18.251], [1.515, 3.334, 21.547], [4.282, 8.586, 23.31], [6.762, 3.339, 21.55], [9.487, 3.346, 21.345], [4.283, 1.587, 23.31], [6.042, 3.823, 15.038], [5.65, 5.088, 21.84], [4.24, 10.34, 21.353], [1.936, 1.017, 16.426], [8.321, 1.962, 19.273], [1.515, 6.834, 21.549], [1.84, 1.582, 23.36], [9.535, 1.59, 23.299], [7.78, 8.752, 15.62], [0.401, 5.085, 21.832], [0.305, 1.526, 19.755], [7.094, 8.589, 23.361], [1.839, 5.082, 23.362], [10.314, 10.504, 17.636], [5.588, 6.723, 15.298], [5.399, 1.777, 19.647], [6.909, 0.112, 16.104], [0.404, 8.584, 21.83], [4.236, 6.84, 21.354], [5.738, 4.806, 19.772], [6.398, 2.128, 17.072], [8.433, 1.176, 15.611], [3.536, 6.81, 15.679], [0.022, 5.194, 19.616], [7.448, 6.922, 16.148], [0.405, 1.584, 21.829], [7.095, 1.587, 23.36], [5.014, 4.045, 17.614], [4.145, 7.312, 17.487], [8.997, 10.402, 19.141], [3.836, 3.766, 19.362], [1.84, 8.586, 23.36], [2.227, 8.308, 15.522], [6.764, 6.837, 21.55], [1.517, 10.335, 21.544], [2.023, 3.194, 16.281], [4.971, 10.112, 16.948], [3.247, 5.522, 19.286], [9.533, 5.09, 23.306], [9.897, 3.352, 19.086], [9.535, 8.586, 23.301], [8.241, 6.836, 22.934], [4.235, 3.343, 21.355], [9.487, 6.839, 21.345], [7.093, 5.087, 23.363], [2.985, 3.334, 22.939], [8.241, 10.336, 22.93], [5.652, 1.587, 21.839], [9.49, 10.338, 21.345], [2.987, 10.334, 22.936], [9.53, 8.476, 19.403], [6.797, 3.148, 18.825], [3.07, 10.2, 18.886], [4.987, 6.709, 19.069], [2.987, 6.834, 22.939], [5.653, 8.588, 21.838], [5.062, 10.305, 18.891], [8.283, 4.471, 18.534], [2.561, 2.657, 18.356], [1.628, 0.811, 18.362], [2.984, 1.235, 13.127], [3.967, 2.489, 15.708], [8.164, 5.81, 14.45], [0.304, 5.572, 14.244], [2.233, 4.963, 13.471], [2.212, 7.913, 11.951], [-0.001, 8.212, 15.016], [8.683, 3.25, 10.43], [3.612, 9.327, 12.606], [0.98, 2.752, 14.719], [5.717, 5.598, 13.304], [10.306, 1.216, 15.828], [5.05, 2.521, 13.684], [5.646, 0.704, 14.678], [0.211, 2.915, 17.318], [3.367, 6.705, 13.562], [3.45, 10.376, 15.176], [9.4, 6.851, 16.974], [0.665, 1.57, 12.655], [7.011, 6.785, 18.157]]}, "notes_on_the_results": {"known_limit": "Where our DFT code holds a lanthanide's 4f shell in the core, it uses pslibrary's PAW files with an added f projector. That projector was set by agreement with VASP, so a repeat in VASP isn't wholly independent. "}, "run_times": ["melt and quench of 2 cells with the learned potential PET-MAD, 64 runs (164 atoms): 2,202 to 6,378 s each on 4 vCPUs (AMD EPYC, Intel Xeon).", "r²SCAN relaxation in our DFT code, 128 runs (164 atoms): 132 to 704 s each on 16 vCPUs (AMD EPYC, Intel Xeon).", "HSE06 single point in our DFT code, 4 runs (164 atoms): 435 to 778 s each on 16 vCPUs (AMD EPYC)."]}